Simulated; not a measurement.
{"series": "Sn on Zn in InGaZnO₄", "what_changes": "the dopant's concentration, and with it the shape of its ordered array", "about": "These values are gathered from the members' own records, and the series may have further members that aren't given here. A pair of members is compared in the methods that have both. The methods disagree on it if two put it in opposite orders, each by more than any stated margin, and it's otherwise too close to tell if one is within that margin. Signs are counted likewise. A percentage is null where the mean size is within the margin. Agreement between methods doesn't show that they're right.", "quantities": [{"quantity": "free electrons for each dopant, with holes negative", "methods_and_checks": ["Plane-wave PAW calculations in VASP 6.6.1 (our patched build) of ordered supercells with the undoped lattice, on r²SCAN's structures (with rVV10 in a layered host), with no spin–orbit coupling. Our own script unfolds their bands onto the host's."], "members": [{"member": "4% of the Zn sites (4.9×10²⁰ cm⁻³)", "note": "In r²SCAN and LAK it mixes so much with the band that its mass is rough.", "r²SCAN": 2.0, "TASK": 2.0, "LAK": 2.0}, {"member": "6.25% of the Zn sites (7.7×10²⁰ cm⁻³)", "note": "In TASK its carriers are neither clearly free nor clearly bound. In r²SCAN and LAK its effect on the Fermi level is uncertain.", "r²SCAN": 2.0, "LAK": 2.0}, {"member": "11.1% of the Zn sites (1.4×10²¹ cm⁻³)", "note": "In HSE06, r²SCAN and LAK its carriers are neither clearly free nor clearly bound. In TASK a band edge isn't well defined.", "TASK": 0.0}, {"member": "25% of the Zn sites (3.1×10²¹ cm⁻³)", "note": "It lowers its site's symmetry to the point group m. Here the host is distorted throughout the cell, which changes its bands too. Another site or form lies close, and the other methods might prefer it. In HSE06, r²SCAN, TASK and LAK a band edge isn't well defined.", "HSE06": 0.0, "r²SCAN": 0.0, "TASK": 0.0, "LAK": 0.0}], "agreement": {"margin": 0.15, "all methods": {"on_each_member's_sign": {"agree": 2, "disagree": 0, "too_close_to_tell": 1}, "on_each_pair's_order": {"agree": 2, "disagree": 0, "too_close_to_tell": 1}}, "TASK against r²SCAN": {"on_each_member's_sign": {"agree": 1, "disagree": 0, "too_close_to_tell": 1}, "on_each_pair's_order": {"agree": 1, "disagree": 0}, "mean_difference": 0.0, "mean_absolute_difference_as_percent_of_the_mean_size": 0.0, "mean_absolute_difference_in_changes_between_members_as_percent_of_their_mean_size": 0.0}, "LAK against r²SCAN": {"on_each_member's_sign": {"agree": 2, "disagree": 0, "too_close_to_tell": 1}, "on_each_pair's_order": {"agree": 2, "disagree": 0, "too_close_to_tell": 1}, "mean_difference": 0.0, "mean_absolute_difference_as_percent_of_the_mean_size": 0.0, "mean_absolute_difference_in_changes_between_members_as_percent_of_their_mean_size": 0.0}}}, {"quantity": "the gap between the cell's own filled and empty bands, at the undoped lattice, in eV", "methods_and_checks": ["Plane-wave PAW calculations in VASP 6.6.1 (our patched build) of ordered supercells with the undoped lattice, on r²SCAN's structures (with rVV10 in a layered host), with no spin–orbit coupling. Our own script unfolds their bands onto the host's. It's over the k-points that were run, and counts the dopant's own bands. It's negative where they overlap, and isn't given where the carriers are clearly free or a band is partly filled. "], "members": [{"member": "4% of the Zn sites (4.9×10²⁰ cm⁻³)", "note": "In r²SCAN and LAK it mixes so much with the band that its mass is rough."}, {"member": "6.25% of the Zn sites (7.7×10²⁰ cm⁻³)", "note": "In TASK its carriers are neither clearly free nor clearly bound. In r²SCAN and LAK its effect on the Fermi level is uncertain.", "TASK": 0.182}, {"member": "11.1% of the Zn sites (1.4×10²¹ cm⁻³)", "note": "In HSE06, r²SCAN and LAK its carriers are neither clearly free nor clearly bound. In TASK a band edge isn't well defined.", "HSE06": 0.693, "r²SCAN": 0.347, "TASK": 0.615, "LAK": 0.37}, {"member": "25% of the Zn sites (3.1×10²¹ cm⁻³)", "note": "It lowers its site's symmetry to the point group m. Here the host is distorted throughout the cell, which changes its bands too. Another site or form lies close, and the other methods might prefer it. In HSE06, r²SCAN, TASK and LAK a band edge isn't well defined.", "HSE06": 1.327, "r²SCAN": 0.698, "TASK": 1.28, "LAK": 0.804}], "agreement": {"margin": 0.01, "all methods": {"on_each_member's_sign": {"agree": 2, "disagree": 0}, "on_each_pair's_order": {"agree": 1, "disagree": 0}}, "HSE06 against TASK": {"on_each_member's_sign": {"agree": 2, "disagree": 0}, "on_each_pair's_order": {"agree": 1, "disagree": 0}, "mean_difference": 0.0625, "mean_absolute_difference_as_percent_of_the_mean_size": 6.6, "mean_absolute_difference_in_changes_between_members_as_percent_of_their_mean_size": 4.7}, "r²SCAN against TASK": {"on_each_member's_sign": {"agree": 2, "disagree": 0}, "on_each_pair's_order": {"agree": 1, "disagree": 0}, "mean_difference": -0.425, "mean_absolute_difference_as_percent_of_the_mean_size": 44.9, "mean_absolute_difference_in_changes_between_members_as_percent_of_their_mean_size": 47.2}, "LAK against TASK": {"on_each_member's_sign": {"agree": 2, "disagree": 0}, "on_each_pair's_order": {"agree": 1, "disagree": 0}, "mean_difference": -0.36, "mean_absolute_difference_as_percent_of_the_mean_size": 38.0, "mean_absolute_difference_in_changes_between_members_as_percent_of_their_mean_size": 34.7}}}, {"quantity": "the change in the gap between the host's band edges, at the undoped lattice, in eV", "methods_and_checks": ["Plane-wave PAW calculations in VASP 6.6.1 (our patched build) of ordered supercells with the undoped lattice, on r²SCAN's structures (with rVV10 in a layered host), with no spin–orbit coupling. Our own script unfolds their bands onto the host's. None of these functionals has the carriers' dynamical screening, which narrows a real doped crystal's gap, and only the hybrid has part of their exchange. The gap's narrowing by carriers missed our check: for Si in β-Ga₂O₃ and Zn in GaAs, HSE06 gave only about 12% of that inferred from measurements, and the meta-GGAs about 5%. For 11 isovalent dopants in tetrahedral hosts and In₂O₃, HSE06's change of gap, with the lattice free, always had the measured sign, and a median error of 0.02 eV, or 18% (15 to 34% in the meta-GGAs). It missed our check on the differences between one host's dopants. The array's shape matters. For 147 dopants in two shapes of cell, scaled to one concentration, r²SCAN's change of gap differed by a median of 0.012 eV (28% of it), and for one in ten by over 0.04 eV, or more than its own size. The edges are the host's own, at 0.33 of the way from Γ to Z and at Γ, and each is the mean of any states that the dopant splits, at one k-point of the cell. Its own states, a split-off one or another valley may lie further into the gap."], "members": [{"member": "4% of the Zn sites (4.9×10²⁰ cm⁻³)", "note": "In r²SCAN and LAK it mixes so much with the band that its mass is rough.", "r²SCAN": -0.088, "TASK": -0.125, "LAK": -0.08}, {"member": "6.25% of the Zn sites (7.7×10²⁰ cm⁻³)", "note": "In TASK its carriers are neither clearly free nor clearly bound. In r²SCAN and LAK its effect on the Fermi level is uncertain.", "r²SCAN": -0.102, "TASK": -0.174, "LAK": -0.091}, {"member": "11.1% of the Zn sites (1.4×10²¹ cm⁻³)", "note": "In HSE06, r²SCAN and LAK its carriers are neither clearly free nor clearly bound. In TASK a band edge isn't well defined.", "HSE06": -0.452, "r²SCAN": -0.163, "LAK": -0.155}, {"member": "25% of the Zn sites (3.1×10²¹ cm⁻³)", "note": "It lowers its site's symmetry to the point group m. Here the host is distorted throughout the cell, which changes its bands too. Another site or form lies close, and the other methods might prefer it. In HSE06, r²SCAN, TASK and LAK a band edge isn't well defined."}], "agreement": {"margin": 0.01, "all methods": {"on_each_member's_sign": {"agree": 3, "disagree": 0}, "on_each_pair's_order": {"agree": 3, "disagree": 0}}, "LAK against r²SCAN": {"on_each_member's_sign": {"agree": 3, "disagree": 0}, "on_each_pair's_order": {"agree": 3, "disagree": 0}, "mean_difference": 0.009, "mean_absolute_difference_as_percent_of_the_mean_size": 7.6, "mean_absolute_difference_in_changes_between_members_as_percent_of_their_mean_size": 4.0}, "TASK against r²SCAN": {"on_each_member's_sign": {"agree": 2, "disagree": 0}, "on_each_pair's_order": {"agree": 1, "disagree": 0}, "mean_difference": -0.0545, "mean_absolute_difference_as_percent_of_the_mean_size": 57.4, "mean_absolute_difference_in_changes_between_members_as_percent_of_their_mean_size": 250.0}}}, {"quantity": "the change in the gap once the lattice is free, in eV", "methods_and_checks": ["Plane-wave PAW calculations in VASP 6.6.1 (our patched build) of ordered supercells with the undoped lattice, on r²SCAN's structures (with rVV10 in a layered host), with no spin–orbit coupling. Our own script unfolds their bands onto the host's. None of these functionals has the carriers' dynamical screening, which narrows a real doped crystal's gap, and only the hybrid has part of their exchange. The gap's narrowing by carriers missed our check: for Si in β-Ga₂O₃ and Zn in GaAs, HSE06 gave only about 12% of that inferred from measurements, and the meta-GGAs about 5%. For 11 isovalent dopants in tetrahedral hosts and In₂O₃, HSE06's change of gap, with the lattice free, always had the measured sign, and a median error of 0.02 eV, or 18% (15 to 34% in the meta-GGAs). It missed our check on the differences between one host's dopants. The array's shape matters. For 147 dopants in two shapes of cell, scaled to one concentration, r²SCAN's change of gap differed by a median of 0.012 eV (28% of it), and for one in ten by over 0.04 eV, or more than its own size. The edges are the host's own, at 0.33 of the way from Γ to Z and at Γ, and each is the mean of any states that the dopant splits, at one k-point of the cell. Its own states, a split-off one or another valley may lie further into the gap. To that is added the undoped host's change of gap, in r²SCAN, under the strain that would free the doped cell."], "members": [{"member": "4% of the Zn sites (4.9×10²⁰ cm⁻³)", "note": "In r²SCAN and LAK it mixes so much with the band that its mass is rough.", "r²SCAN": -0.118, "TASK": -0.154, "LAK": -0.109}, {"member": "6.25% of the Zn sites (7.7×10²⁰ cm⁻³)", "note": "In TASK its carriers are neither clearly free nor clearly bound. In r²SCAN and LAK its effect on the Fermi level is uncertain.", "r²SCAN": -0.148, "TASK": -0.219, "LAK": -0.136}, {"member": "11.1% of the Zn sites (1.4×10²¹ cm⁻³)", "note": "In HSE06, r²SCAN and LAK its carriers are neither clearly free nor clearly bound. In TASK a band edge isn't well defined.", "HSE06": -0.533, "r²SCAN": -0.244, "LAK": -0.236}, {"member": "25% of the Zn sites (3.1×10²¹ cm⁻³)", "note": "It lowers its site's symmetry to the point group m. Here the host is distorted throughout the cell, which changes its bands too. Another site or form lies close, and the other methods might prefer it. In HSE06, r²SCAN, TASK and LAK a band edge isn't well defined."}], "agreement": {"margin": 0.01, "all methods": {"on_each_member's_sign": {"agree": 3, "disagree": 0}, "on_each_pair's_order": {"agree": 3, "disagree": 0}}, "LAK against r²SCAN": {"on_each_member's_sign": {"agree": 3, "disagree": 0}, "on_each_pair's_order": {"agree": 3, "disagree": 0}, "mean_difference": 0.00967, "mean_absolute_difference_as_percent_of_the_mean_size": 5.7, "mean_absolute_difference_in_changes_between_members_as_percent_of_their_mean_size": 3.2}, "TASK against r²SCAN": {"on_each_member's_sign": {"agree": 2, "disagree": 0}, "on_each_pair's_order": {"agree": 1, "disagree": 0}, "mean_difference": -0.0535, "mean_absolute_difference_as_percent_of_the_mean_size": 40.2, "mean_absolute_difference_in_changes_between_members_as_percent_of_their_mean_size": 116.7}}}, {"quantity": "the Fermi level's depth into the conduction band, in eV", "methods_and_checks": ["Plane-wave PAW calculations in VASP 6.6.1 (our patched build) of ordered supercells with the undoped lattice, on r²SCAN's structures (with rVV10 in a layered host), with no spin–orbit coupling. Our own script unfolds their bands onto the host's. The rise of the absorption edge, or of the Fermi level over the valence edge, missed our check: for 10 donors in oxides and GaN, HSE06's was always above the measured one, by a median of 0.24 eV, or 82%, and the meta-GGAs' by 0.23 to 0.29 eV. It had the right order in 39 of the 41 pairs of one lab's samples that differ by over 0.05 eV. Between two shapes of cell, for 120 donors and acceptors in r²SCAN, the dopant's effect on the Fermi level differed by a median of 0.006 eV (2% of its depth), and for one in ten by over 0.04 eV (9%). Its effect on the mass differed by under 4% of the mass for nine in ten."], "members": [{"member": "4% of the Zn sites (4.9×10²⁰ cm⁻³)", "note": "In r²SCAN and LAK it mixes so much with the band that its mass is rough.", "r²SCAN": 1.081, "LAK": 1.05}, {"member": "6.25% of the Zn sites (7.7×10²⁰ cm⁻³)", "note": "In TASK its carriers are neither clearly free nor clearly bound. In r²SCAN and LAK its effect on the Fermi level is uncertain.", "r²SCAN": 1.403, "LAK": 1.375}], "agreement": {"margin": 0.03, "LAK against r²SCAN": {"on_each_member's_sign": {"agree": 2, "disagree": 0}, "on_each_pair's_order": {"agree": 1, "disagree": 0}, "mean_difference": -0.0295, "mean_absolute_difference_as_percent_of_the_mean_size": 2.4, "mean_absolute_difference_in_changes_between_members_as_percent_of_their_mean_size": 0.9}}}, {"quantity": "the electrons' optical mass, in free electron masses", "methods_and_checks": ["Plane-wave PAW calculations in VASP 6.6.1 (our patched build) of ordered supercells with the undoped lattice, on r²SCAN's structures (with rVV10 in a layered host), with no spin–orbit coupling. Our own script unfolds their bands onto the host's. The masses missed our check against measured plasma energies: for 10 pairs of host and dopant, HSE06's median error was 32%, and the meta-GGAs' 19 to 34%. In HSE06, Mo in In₂O₃ got no mass, and counts as a miss. P in Ge was within 1%, Sn in In₂O₃ about 10% too light, C in GaAs 45% too heavy, and Nb in SrTiO₃ 65% too light. Two labs' masses for Al in ZnO themselves differ by a factor of 1.8. Between two shapes of cell, for 120 donors and acceptors in r²SCAN, the dopant's effect on the Fermi level differed by a median of 0.006 eV (2% of its depth), and for one in ten by over 0.04 eV (9%). Its effect on the mass differed by under 4% of the mass for nine in ten."], "members": [{"member": "4% of the Zn sites (4.9×10²⁰ cm⁻³)", "note": "In r²SCAN and LAK it mixes so much with the band that its mass is rough.", "r²SCAN": 0.363, "LAK": 0.363}, {"member": "6.25% of the Zn sites (7.7×10²⁰ cm⁻³)", "note": "In TASK its carriers are neither clearly free nor clearly bound. In r²SCAN and LAK its effect on the Fermi level is uncertain.", "r²SCAN": 0.505, "LAK": 0.502}], "agreement": {"margin": 0.04, "LAK against r²SCAN": {"on_each_member's_sign": {"agree": 2, "disagree": 0}, "on_each_pair's_order": {"agree": 1, "disagree": 0}, "mean_difference": -0.0015, "mean_absolute_difference_as_percent_of_the_mean_size": 0.3, "mean_absolute_difference_in_changes_between_members_as_percent_of_their_mean_size": 2.1}}}, {"quantity": "the electrons' optical mass over that of the undoped host's rigid bands with as many, less one, in %", "methods_and_checks": ["Plane-wave PAW calculations in VASP 6.6.1 (our patched build) of ordered supercells with the undoped lattice, on r²SCAN's structures (with rVV10 in a layered host), with no spin–orbit coupling. Our own script unfolds their bands onto the host's. Between two shapes of cell, for 120 donors and acceptors in r²SCAN, the dopant's effect on the Fermi level differed by a median of 0.006 eV (2% of its depth), and for one in ten by over 0.04 eV (9%). Its effect on the mass differed by under 4% of the mass for nine in ten."], "members": [{"member": "4% of the Zn sites (4.9×10²⁰ cm⁻³)", "note": "In r²SCAN and LAK it mixes so much with the band that its mass is rough.", "r²SCAN": -12.0, "LAK": -13.0}, {"member": "6.25% of the Zn sites (7.7×10²⁰ cm⁻³)", "note": "In TASK its carriers are neither clearly free nor clearly bound. In r²SCAN and LAK its effect on the Fermi level is uncertain.", "r²SCAN": 2.0, "LAK": 1.0}], "agreement": {"margin": 8.0, "LAK against r²SCAN": {"on_each_member's_sign": {"agree": 1, "disagree": 0, "too_close_to_tell": 1}, "on_each_pair's_order": {"agree": 1, "disagree": 0}, "mean_difference": -1.0, "mean_absolute_difference_as_percent_of_the_mean_size": null, "mean_absolute_difference_in_changes_between_members_as_percent_of_their_mean_size": 0.0}}}, {"quantity": "the rise of the vertical absorption edge with electrons, at the undoped lattice, in eV", "methods_and_checks": ["Plane-wave PAW calculations in VASP 6.6.1 (our patched build) of ordered supercells with the undoped lattice, on r²SCAN's structures (with rVV10 in a layered host), with no spin–orbit coupling. Our own script unfolds their bands onto the host's. None of these functionals has the carriers' dynamical screening, which narrows a real doped crystal's gap, and only the hybrid has part of their exchange. The rise of the absorption edge, or of the Fermi level over the valence edge, missed our check: for 10 donors in oxides and GaN, HSE06's was always above the measured one, by a median of 0.24 eV, or 82%, and the meta-GGAs' by 0.23 to 0.29 eV. It had the right order in 39 of the 41 pairs of one lab's samples that differ by over 0.05 eV."], "members": [{"member": "4% of the Zn sites (4.9×10²⁰ cm⁻³)", "note": "In r²SCAN and LAK it mixes so much with the band that its mass is rough.", "r²SCAN": 0.995, "LAK": 0.972}, {"member": "6.25% of the Zn sites (7.7×10²⁰ cm⁻³)", "note": "In TASK its carriers are neither clearly free nor clearly bound. In r²SCAN and LAK its effect on the Fermi level is uncertain.", "r²SCAN": 1.32, "LAK": 1.303}], "agreement": {"margin": 0.03, "LAK against r²SCAN": {"on_each_member's_sign": {"agree": 2, "disagree": 0}, "on_each_pair's_order": {"agree": 1, "disagree": 0}, "mean_difference": -0.02, "mean_absolute_difference_as_percent_of_the_mean_size": 1.7, "mean_absolute_difference_in_changes_between_members_as_percent_of_their_mean_size": 1.8}}}, {"quantity": "the lattice's mean linear strain over the dopants' density, in Å³", "methods_and_checks": ["r²SCAN in VASP 6.6.1 (our patched build): the stress of an ordered supercell, relaxed at the undoped lattice, over the host's stiffness. Against measured lattices, for 17 dopants in Si, Ge, diamond, GaAs, GaSb and two oxides, the median error in the strain over the dopants' density was 0.25 Å³, or 9%, with every sign right, which passed our check. In those oxides, Nb's in SrTiO₃ was 1% too large, and Sn's in In₂O₃ 37% too small. It has no layered host."], "members": [{"member": "4% of the Zn sites (4.9×10²⁰ cm⁻³)", "note": "In r²SCAN and LAK it mixes so much with the band that its mass is rough.", "r²SCAN": 4.79}, {"member": "6.25% of the Zn sites (7.7×10²⁰ cm⁻³)", "note": "In TASK its carriers are neither clearly free nor clearly bound. In r²SCAN and LAK its effect on the Fermi level is uncertain.", "r²SCAN": 4.56}, {"member": "11.1% of the Zn sites (1.4×10²¹ cm⁻³)", "note": "In HSE06, r²SCAN and LAK its carriers are neither clearly free nor clearly bound. In TASK a band edge isn't well defined.", "r²SCAN": 4.32}, {"member": "25% of the Zn sites (3.1×10²¹ cm⁻³)", "note": "It lowers its site's symmetry to the point group m. Here the host is distorted throughout the cell, which changes its bands too. Another site or form lies close, and the other methods might prefer it. In HSE06, r²SCAN, TASK and LAK a band edge isn't well defined.", "r²SCAN": 3.53}]}]}